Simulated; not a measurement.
{"material": "amorphous Ta₅₂Ba₁₉La₁₇Ge₁₂ oxide", "nominal_atomic_percent": {"Ba": 6.37, "Ge": 4.02, "La": 5.7, "O": 66.5, "Ta": 17.42}, "how_its_cells_were_made": "The learned potential PET-MAD-S 1.6 cooled 6 melts of about 102 atoms (starting temperature 4100 to 4500 K) at 91 to 99 K/ps, with its pressure corrected to DFT's, to 45% of their starting temperature, and then to 300 K in a few ps. VASP, in r²SCAN+rVV10 without spin, then relaxed each glass's atoms and volume at 0 K. Springs kept the hot anions from pairing. So fast a quench leaves more disorder than a real glass has, and the composition may really crystallise or unmix.", "cell": "Number 4 of 6. One cell's values scatter about the glass's.", "atoms_in_the_cell": {"Ba": 7, "Ge": 4, "La": 6, "O": 69, "Ta": 18}, "structure": {"method": "A learned potential's quench, last relaxed in r²SCAN+rVV10 by our DFT code.", "cubic_cell_side_angstrom": 11.64, "positions_angstrom": {"Ba": [[8.88, 1.2, 2.55], [7.92, 8.79, 3.74], [1.11, 4.84, 4.81], [10.07, 3.48, 8.12], [2.27, 3.58, 10.74], [6.99, 2.08, 5.92], [7.7, 7.27, 8.43]], "Ge": [[2.95, 5.98, 1.77], [9.19, 4.64, 3.63], [4.14, 4.56, 7.46], [2.86, 0.33, 1.0]], "La": [[1.26, 9.44, 11.12], [6.4, 9.66, 11.46], [8.92, 11.56, 9.44], [0.79, 8.91, 3.74], [7.9, 5.51, 0.4], [3.85, 0.4, 9.1]], "O": [[10.54, 7.22, 8.22], [2.97, 3.77, 6.48], [4.98, 2.23, 10.14], [4.8, 5.84, 6.43], [10.65, 10.01, 7.62], [8.8, 7.9, 6.1], [3.44, 0.69, 6.25], [6.3, 4.73, 1.91], [7.7, 9.92, 8.05], [5.47, 3.44, 7.71], [8.76, 10.3, 1.72], [10.92, 10.72, 11.13], [0.08, 7.46, 5.49], [6.44, 1.93, 2.12], [0.36, 3.19, 6.67], [10.72, 5.46, 3.28], [5.66, 9.01, 2.06], [2.48, 1.33, 2.37], [5.82, 7.44, 4.9], [2.38, 2.1, 8.58], [9.37, 0.76, 7.02], [8.78, 7.66, 1.15], [3.65, 4.82, 2.88], [2.68, 10.2, 1.38], [10.76, 0.75, 4.5], [9.22, 3.98, 1.93], [8.03, 5.97, 3.9], [8.55, 9.46, 10.69], [1.31, 5.32, 1.64], [2.83, 7.74, 7.23], [6.07, 7.24, 11.32], [7.55, 5.22, 6.72], [4.36, 11.18, 3.22], [1.77, 0.57, 11.28], [3.66, 5.65, 0.2], [5.98, 4.13, 4.49], [11.41, 9.02, 1.69], [4.78, 9.25, 6.85], [0.07, 3.01, 2.97], [3.27, 7.84, 10.32], [11.52, 0.54, 1.77], [5.1, 9.97, 9.34], [4.36, 2.84, 1.01], [2.42, 10.06, 9.06], [4.58, 2.12, 4.02], [2.93, 7.71, 2.06], [7.05, 3.1, 11.3], [6.9, 0.29, 11.13], [8.97, 3.33, 4.69], [1.89, 2.08, 4.7], [6.93, 10.89, 5.39], [9.06, 5.56, 9.8], [1.64, 11.22, 4.03], [3.7, 5.07, 9.08], [4.45, 0.21, 0.25], [0.37, 5.09, 9.53], [5.15, 7.33, 8.74], [10.53, 5.57, 0.25], [0.76, 0.46, 6.84], [10.98, 1.37, 9.56], [11.63, 2.97, 0.33], [3.51, 9.05, 4.43], [10.62, 9.81, 5.11], [5.85, 0.48, 7.74], [6.28, 5.15, 9.89], [9.42, 1.23, 0.06], [2.74, 6.7, 4.65], [7.83, 2.39, 8.74], [11.14, 8.0, 10.86]], "Ta": [[5.11, 3.55, 2.65], [3.99, 9.4, 2.65], [10.75, 11.44, 6.29], [4.71, 6.39, 10.33], [3.73, 8.75, 8.65], [1.83, 2.11, 6.8], [6.27, 10.47, 7.04], [11.22, 4.41, 1.56], [6.4, 3.29, 9.43], [3.94, 7.56, 5.68], [5.91, 1.69, 0.32], [9.75, 9.17, 0.63], [11.19, 1.07, 11.38], [10.49, 8.3, 6.61], [0.56, 1.2, 3.36], [10.77, 6.32, 10.0], [6.62, 5.68, 5.24], [3.37, 0.76, 4.37]]}}, "density": {"method": "The volume that VASP's r²SCAN+rVV10 gave after the learned potential's quench.", "known_error": "It was 4% from the measured density (root mean square) in 45 oxide glasses and dense films.", "g_per_cm3": 6.79}, "thermal_conductivity": {"method": "Calculated by the harmonic theory of Allen and Feldman, in r²SCAN+rVV10 without spin, by our plane-wave PAW DFT code. That relaxed the cell's atoms again at its volume, to 0.003 eV/Å, and found its force constants by perturbation theory, at 500 eV and Γ. They were interpolated to 4×4×4 wavevectors, with the long-ranged forces of the Born charges. A mode's diffusivity sums its couplings to the others by the heat flux, and we gave that sum's delta function a Gaussian's standard deviation of 0.92 meV, which is four spacings of the lower half of the modes. The modes have Bose–Einstein statistics, and the structure is frozen at every temperature. Anharmonicity, the long free paths of sound waves, any electrons' heat and a film's interfaces are left out.", "known_error": "It usually reads low, and it failed its check on films. For about 55 bulk oxide glasses at room temperature, it gave a median 0.8 of the measured value, and 0.65 to 1.1 for eight in ten. About a quarter of those were measured as diffusivities, which we multiplied by our own heat capacities. For 19 oxide and nitride films the median was 0.8 too, but that range was 0.5 to 1.6, and it predicted the changes between one laboratory's films no better than assuming none. In–Zn and In–Ga–Zn oxides read 0.45 to 0.75, and no oxide of Hf or Zr could be checked. Other temperatures are nearly unchecked, and the cold values can be much lower still, as Si₃N₄'s was at 100 K.", "at_300_k_w_per_m_k": 0.571, "along_x_y_and_z_at_300_k_w_per_m_k": [0.545, 0.595, 0.572], "by_temperature_w_per_m_k": {"100 K": 0.331, "150 K": 0.425, "200 K": 0.49, "250 K": 0.537, "300 K": 0.571, "400 K": 0.615, "500 K": 0.641, "600 K": 0.656}}, "dielectric_response": {"method": "Perturbation theory in r²SCAN+rVV10 by our DFT code, on a shifted 2×2×2 mesh, with the ions' part from the harmonic modes at Γ. One soft mode can dominate that part in a cell.", "known_error": "These weren't themselves checked against measurements. In 356 oxide cells both constants were a median 2% above those of a method in VASP, whose static constant erred by about 25% against measured oxides. That one was 1.6 to 1.8 times too high for five of nine films with much La or Zr, and only 0.4 to 0.6 of the four highest measured constants, those of Nb₂O₅, SrTa₂O₆, LaLuO₃ and a bismuth borate.", "electronic_dielectric_constant": 3.82, "static_dielectric_constant": 24.4, "mean_born_charges_e": {"Ba": 2.86, "Ge": 3.59, "La": 4.34, "O": -2.29, "Ta": 5.43}}, "run_times": ["r²SCAN+rVV10 relaxation, perturbation theory with a field and Allen–Feldman sums in our DFT code (104 atoms): 749 s on 16 vCPUs (AMD EPYC)."]}